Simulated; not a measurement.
{"formula": "Ga2Al2As2O9", "space_group": "Pbam", "property": "point defect", "of": {"defect": "Er on As's site"}, "method": {"name": "r²SCAN supercell at one k-point, searched from several starting structures in PBEsol, corrected for its size, and set against HSE06's band edges, with the 4f electrons of Er held in the core, as many as Er³⁺ has", "program": "VASP 6.6.1, with our DFT code for the band edges and the permittivity, and pydefect 0.10.1 for the correction", "known_error": "This sort of defect wasn't checked systematically, but donors' levels deeper than 0.1 eV were 0.4 eV from measured ones on average, and anion vacancies' 0.6 eV; any level at which the 4f shell of Er gains or loses an electron is missing, and so is any charge that needs one, and localised holes were up to 0.8 eV too deep; formation energies were 0.5 eV off for Schottky and Frenkel pairs, nearly all in halides, and a like calculation of neutral oxygen vacancies was 0.8 eV off."}, "notes": ["Charges from +2 to −2 were calculated, in a supercell of 60 atoms whose images lie 9.6 Å apart. There, at one mean-value k-point, away from Γ, VASP relaxed 16 defect structures with PBEsol, and then, with r²SCAN, the best at each charge that the defect held. A relaxation stops, often at its first step in the second functional, once it is predicted to gain under 4 meV more in the first or 8 meV in the second, and that gain is counted. One that runs out of steps may have up to 50 meV left. The size correction (after Kumagai and Oba) uses a static permittivity of 10.0 to 11.3 by axis.", "The 4f electrons of Er are held in the core, so any band edge, level or trapping that they would bring is left out.", "The remaining notes are on the crystal's structure and ground state.", "The gap in r²SCAN is typically 20 to 30% too narrow, by our tests."], "caution": "Some of these results are doubtful; see the notes after them.", "values": {"host_band_gap_eV": 5.0, "stable_charges": [1, 0, -2], "transition_levels": [{"charges": "+1/0", "above_valence_band_eV": 0.88, "below_conduction_band_eV": 4.12, "kind": "hole localised at the defect"}, {"charges": "0/-2", "above_valence_band_eV": 4.26, "below_conduction_band_eV": 0.74}], "formation_energy_with_fermi_level_at_valence_band_top_eV": {"+1": 0.35, "0": 1.23, "-1": 5.72, "-2": 9.74}, "formation_energy_with_fermi_level_in_mid_gap_eV": 1.23, "growth_for_these_energies": {"favours_the_defect": "most", "chemical_potentials_from_elements_at_0_K_eV": {"Er": -7.3, "As": 0.0}, "in_equilibrium_with": ["elemental As", "solid Ga₂O₃ from the Materials Project", "solid Al₂O₃ from the Materials Project", "solid ErAsO₄ from the Materials Project"]}, "unpaired_electrons_outside_4f_shells": {"+1": 1, "0": 0, "-2": 0}, "capture_of_a_carrier": {"charge_before": -2, "captures": "hole", "zero_phonon_line_eV": 4.02, "relaxation_energy_eV": 1.56, "mean_phonon_energy_meV": 45, "huang_rhys_factor": 34.8, "classical_barrier_to_nonradiative_capture_eV": 0.97, "emission_peak_if_radiative_eV": 2.46, "emission_width_at_300_K_eV": 0.74}}, "structure": {"cell": {"a": 7.787, "b": 7.935, "c": 5.645}, "sites": [["Ga", "4g", 0.1559, 0.3376, 0], ["Al", "4e", 0, 0, 0.245], ["As", "4h", 0.1892, 0.6851, 0.5], ["O", "2c", 0, 0.5, 0], ["O", "4g", 0.1177, 0.8988, 0], ["O", "4h", 0.1354, 0.9082, 0.5], ["O", "8i", 0.1501, 0.1942, 0.2664]], "relaxed_in": "r²SCAN", "starting_structure": "a guess, made by putting other elements into another crystal's structure, and relaxing or resizing it with learned potentials"}, "ground_state": {"method": "r²SCAN", "program": "our DFT code", "energy_above_hull_meV_per_atom": 0, "magnetic_order": "none"}, "notes_on_the_results": {"notes": ["Aligned by the mean electrostatic potential, HSE06's valence-band top lies 0.58 eV below r²SCAN's, and its conduction-band bottom 0.35 eV above r²SCAN's, whose gap is 4.07 eV with the supercell's settings. Unless it is said below, a deep level stays put while those edges move, so its depth changes by that edge's shift.", "At the level (+1/0) the hole is localised on and around one As (one with 3 O neighbours). Its energy is taken from the orbital that it empties, in the distorted cell with that orbital filled, since r²SCAN would spread it out, and moves with the valence-band top from r²SCAN to HSE06. In our tests holes that spread this far over their neighbours came out 0.2 to 0.3 eV too deep in a cell of the usual size. The level (0/−2) takes more than one electron at once (negative U), and there the charge −1 lies 0.24 eV higher.", "At a charge of 0, it has 4 O at 2.15 to 2.51 Å, where As had 4 O at 1.82 to 2.59 Å, and lies 0.4 Å off the site. At a charge of −2, it has 6 O at 2.14 to 2.57 Å, where As had 4 O at 1.82 to 2.59 Å, and lies 0.4 Å off the site, and one O atom has moved 1.5 Å towards the defect's site. At a charge of +1 the defect has the localised hole. 32% of its orbital is on one As, with 55% in all on four O nearby. The As's 3 bonds to O, of 1.84 Å, shorten by between 0.04 and 0.07 Å.", "At a charge of −2 the defect can capture a hole from the valence-band top, which frees 4.02 eV. The atoms then move, by 4.6 amu^½ Å in mass-weighted distance, and give 1.56 eV to phonons, so the emission peaks at 2.46 eV. Of that relaxation, 0.35 eV is the correction for the cell's size, mostly for the ions' polarisation beyond it. The motion and its forces are only those within the cell. By the forces that set off that motion, the phonons' mean energy is 45 meV, and so the Huang–Rhys factor is 35. That makes the band 0.62 eV wide at half its height in the cold, and 0.74 eV at 300 K. The two states' parabolas cross 0.97 eV up, which is the classical barrier to capture without light. Any error in HSE06's gap passes into these energies. This capture is at the level (−1/−2), 4.02 eV above the valence-band top and 0.98 eV below the conduction-band bottom. That isn't among the levels above, since the state at a charge of −1 misses being stable by 0.24 eV where it comes nearest. In that state, with one unpaired electron and 54% of the atoms' spin on one O and two Ga, it has 6 O at 2.16 to 2.63 Å, where As had 4 O at 1.82 to 2.59 Å, and lies 0.4 Å off the site, and one O atom has moved 1.1 Å towards the defect's site. Stiff modes rule the phonons' mean energy, so the Huang–Rhys factor is a lower bound. This isn't the light of a transition within Er's own d or f shells, which wasn't calculated. The hole is taken from its band's edge, though by this method it first traps itself in this crystal, by 0.68 eV, which would lower the zero-phonon line by as much. In our tests in GaN, this method's emission peaks were 0.15 to 0.9 eV too low.", "By this method a hole also traps itself in the perfect crystal, by 0.68 eV, so no more than the rest of its depth binds it to the defect.", "With the Fermi level at the valence-band top, the formation energy is 2.47 eV at a charge of +2. By these runs that charge is never stable, and in a larger cell the defect may not keep it.", "O₂ is taken as no richer than at 1000 K and 1 bar, and all else is at 0 K. With the Fermi level less than 0.12 eV below the conduction-band bottom its energy is below zero, so it would form until it had pushed the Fermi level back.", "By this method, but for the move of the conduction-band bottom to HSE06's, the last electron at a charge of −2 is bound hardly more deeply, if at all, than one that traps itself in the perfect crystal, which gains 0.58 eV with its self-interaction avoided. So it may belong or pass to the host, and that charge may not be stable. An electron that might trap itself beside it wasn't sought. Only the nearest neighbours are listed, so longer bonds may be left out. HSE06 often makes so wide a gap too narrow, by a few tenths of an eV or, in the widest, by over 2 eV, so levels may lie further from one edge or both than is given, and one just inside the true gap may be missed. The edges' error also passes into the formation energies of charged states, and of those with a shallow or localised carrier."]}, "run_times": {"this_property": ["Our DFT code, r²SCAN single point (30 atoms, 24 k-points): 20 s on 4 vCPUs (Intel Xeon).", "Our DFT code, HSE06 single point with band energies (30 atoms, 16 k-points, bands at 2 k-points): 2.4 min on 16 vCPUs (Intel Xeon).", "Our DFT code, r²SCAN single point with band energies (30 atoms, 54 k-points, bands at 4 k-points): 34 s on 4 vCPUs (Intel Xeon).", "Our DFT code, r²SCAN DFPT Γ-point phonons, permittivity and Born charges with their ground state (30 atoms, 24 k-points, further k-points of its own for the field's response): 80 s on 16 vCPUs (Intel Xeon).", "pydefect, finite-size charge corrections, 23 runs: 2 to 4 s each on 4 vCPUs, summing to 56 s.", "Its runs, timed or not, include those on the perfect crystal, and any on an element, but not those behind its hull of competing phases."]}}